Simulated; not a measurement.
{"formula": "Ti3BiTe", "space_group": "P2_1/m", "property": "electric field gradients and quadrupole couplings", "method": {"name": "r²SCAN", "program": "dft", "known_error": "In our tests on 74 crystals, none a known magnet or with a U, 83 quadrupole couplings lay typically 10% from the measured ones, but small ones can be far off, and in four salts with nearly degenerate d orbitals Fe's Mössbauer splittings were mostly 1.6 to 3 times too large."}, "notes": ["The gradients are for atoms at rest. Vzz is the tensor's principal value of largest size. A coupling is the size of eQVzz/h, for the isotope's tabulated quadrupole moment Q (Stone, IAEA, INDC(NDS)-0833, 2021, and for Bi arXiv:2503.19488). A site's number counts its element's sites in the structure's order. The gradients are calculated with harder PAW data than usual, which can change the gradients at elements other than Bi by about a tenth.", "Spin–orbit coupling is left out, which can move the gradients at and beside Bi and Te. In our tests it moved some heavy elements' by next to nothing, and Bi's in Bi₂Se₃ by over half.", "The gradients are those of the magnetic state, whose order, uneven filling of the orbitals or slight distortion can give a site a gradient or an asymmetry that the structure's symmetry forbids. Where it makes a site's atoms differ, the largest is given. An NQR line leaves out the hyperfine field of that order, which would split it.", "The remaining notes are on the crystal's structure and ground state.", "r²SCAN can give a metal moments that are too large, or that the real one lacks, and can choose the wrong order."], "caution": "Some of these results are doubtful; see the notes after them.", "values": {"sites": {"Ti1": {"Vzz_1e21_V_per_m2": -3.02, "asymmetry": 0.46, "isotope": "49Ti", "quadrupole_coupling_size_MHz": 18.0, "highest_NQR_line_MHz": 3.78}, "Ti2": {"Vzz_1e21_V_per_m2": 2.3, "asymmetry": 0.14, "isotope": "49Ti", "quadrupole_coupling_size_MHz": 13.7, "highest_NQR_line_MHz": 2.94}, "Ti3": {"Vzz_1e21_V_per_m2": 1.46, "asymmetry": 0.74, "isotope": "49Ti", "quadrupole_coupling_size_MHz": 8.73, "highest_NQR_line_MHz": 1.76}, "Bi": {"Vzz_1e21_V_per_m2": -7.3, "asymmetry": 0.52, "Vzz_axis": "along b", "isotope": "209Bi", "quadrupole_coupling_size_MHz": 74.5, "highest_NQR_line_MHz": 12.1}, "Te": {"Vzz_1e21_V_per_m2": 4.64, "asymmetry": 0.28}}}, "structure": {"cell": {"a": 7.188, "b": 3.746, "c": 8.124, "beta": 96.56}, "sites": [["Ti", "2e", 0.0169, 0.25, 0.3122], ["Ti", "2e", 0.1313, 0.25, 0.9335], ["Ti", "2e", 0.5763, 0.25, 0.1423], ["Bi", "2e", 0.7257, 0.25, 0.8159], ["Te", "2e", 0.2581, 0.25, 0.6149]], "relaxed_in": "r²SCAN", "starting_structure": "a calculated one from the Alexandria database"}, "ground_state": {"method": "r²SCAN", "program": "dft", "energy_above_hull_meV_per_atom": 35, "magnetic_order": "antiferromagnetic"}, "notes_on_the_results": {"notes": ["By Löwdin's projections, Bi's p orbital along the axis of Vzz holds 1.27 electrons, and the two across it 1.27 each on average. These counts move charge from anions to cations, so they compare only between sites with like neighbours, and to about 0.03 electron. In our tests an imbalance of under 0.2 electron followed the gradient poorly.", "At Ti1, Ti2, Ti3 and Te, a coarser mesh of k-points may change the gradient by up to a quarter, or by 0.04 × 10²¹ V/m² where it is small."]}, "run_times": {"this_property": ["r²SCAN single point with electric field gradients, 2 runs (20 atoms, spin-polarised, 800 eV cutoff): 3.1 min (210 k-points) and 15 min (462 k-points) on 16 vCPUs (AMD EPYC).", "r²SCAN single point (20 atoms, 210 k-points, spin-polarised): 3.9 min on 16 vCPUs (AMD EPYC).", "Together these used 6.0 vCPU-hours."]}}